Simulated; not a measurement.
{"formula": "SrMoO4", "space_group": "C2/m", "property": "band gap", "method": {"name": "HSE06, without phonons or spin–orbit coupling, but for the values that name the coupling", "program": "dft"}, "notes": ["Coordinates of k are in the reciprocal axes of the conventional cell."], "values": {"band_gap_eV": 5.64, "gap_type": "direct", "valence_top_at": "Γ", "conduction_bottom_at": "Γ", "least_direct_gap_eV": 5.64, "band_gap_with_spin_orbit_eV": 5.64}, "structure": {"cell": {"a": 11.4, "b": 10.529, "c": 7.698, "beta": 99.73}, "sites": [["Sr", "4g", 0, 0.1948, 0], ["Sr", "4i", 0.2219, 0, 0.3614], ["Mo", "4h", 0, 0.2468, 0.5], ["Mo", "4i", 0.266, 0, 0.8927], ["O", "4i", 0.146, 0, 0.0224], ["O", "4i", 0.2045, 0, 0.6688], ["O", "8j", 0.0502, 0.1551, 0.3308], ["O", "8j", 0.1171, 0.3418, 0.6035], ["O", "8j", 0.1485, 0.3631, 0.055]], "relaxed_in": "r²SCAN", "starting_structure": "a guess, made by putting other elements into another crystal's structure, and relaxing or resizing it with learned potentials"}, "ground_state": {"method": "r²SCAN", "program": "dft", "energy_above_hull_meV_per_atom": 100, "band_gap_eV": 4.55, "magnetic_order": "none"}, "notes_on_the_results": {"notes": ["The valence bands are as high at the zone-boundary point k = (0, 0, 0.5), to within 0.01 eV.", "Spin–orbit coupling doesn't change the gap in r²SCAN on this structure, and so is taken not to change HSE06's.", "The remaining notes are on the crystal's structure and ground state.", "The crystal lies 100 meV per atom above another structure of this formula, one from the Materials Project in space group I4_1/a."], "on_the_method": {"known_error": "In our tests on 35 oxides of early transition metals to which it gave over 4 eV, HSE06's gap was always wider than the measured one, mostly an edge of absorption, by 1.0 eV on average."}}, "run_times": {"this_property": ["HSE06 single point with band energies (24 atoms, 12 k-points, bands at 3 k-points): 21 s on 16 vCPUs (AMD EPYC).", "r²SCAN+SOC single point with band energies (24 atoms, 24 k-points, with a search for the band edges over many further k-points): 32 s on 16 vCPUs (AMD EPYC).", "Together these used 14 vCPU-minutes.", "Of these, the runs added for a study of the band edges with spin–orbit coupling (methods run: r²SCAN+SOC) used 8.5 vCPU-minutes.", "A calculation may also rest on runs that weren't added for it."]}}